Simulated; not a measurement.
{"formula": "HfPt6Zn5", "space_group": "Cmmm", "property": "relaxed structure and formation energy", "method": {"name": "r²SCAN", "program": "our DFT code", "known_error": "On alloys and other crystals with few anions or none in our tests, it missed measured formation enthalpies by 0.05 eV per atom and volumes by 1.5% on average. Its competing phases and elements may have used any of our builds. Put on one zero, their energies agreed within 0.13 meV per atom in nine of ten, but about one magnetic run in fifty ended in another state."}, "notes": ["A learned potential took the relaxation's first steps, and DFT finished it. No distortion of lower symmetry was looked for, except any that an order of spins or orbitals brings, so the crystal may be unstable against one.", "The values with spin–orbit coupling rest on a further run, with no atom moved. All the others leave it out. In our tests on six compounds, our DFT code and VASP differed by 0.01 eV per atom on average in the coupling's effect on the formation energy.", "The hull is built from a list of measured and predicted phases of these elements, in the same method. Most of those were relaxed by a learned potential and then loosely by DFT, which in a few left the potential's cell as it was.", "In our tests the cohesive energies of 22 transition metals missed by 0.4 eV per atom on average, and a compound carries its elements' errors in proportion.", "The states at the Fermi level are averaged over about 0.1 eV.", "A label such as Pt1 counts that element's sites, in the structure's order.", "The formation energy is relative to hcp Hf, fcc Pt and hcp Zn.", "Our list of phases has no other structure of this formula, so none was compared."], "values": {"formation_energy_eV_per_atom": -0.745, "energy_above_hull_meV_per_atom": 7, "cohesive_energy_eV_per_atom": 4.73, "band_gap_eV": 0.0, "states_at_fermi_level_per_eV_per_atom": 0.19, "unenhanced_sommerfeld_coefficient_mJ_per_K2_per_mol_of_atoms": 0.45, "density_g_per_cm3": 15.68, "volume_Å3_per_atom": 14.79, "magnetic_order": "none", "formation_energy_with_spin_orbit_eV_per_atom": -0.717, "band_gap_with_spin_orbit_eV": 0.0, "states_at_fermi_level_with_spin_orbit_per_eV_per_atom": 0.2, "dimensions_of_bonding": 3, "is_polar": false, "nearest_neighbours_Å": {"Pt–Zn": 2.65, "Hf–Pt": 2.74}, "neighbours": {"Hf": "8 Pt (4 at 2.74 and 4 at 2.75 Å) and 4 Zn at 2.92 Å [cuboctahedron]", "Pt1": "6 Zn (2 at 2.65, 2 at 2.70 and 2 at 2.78 Å), 2 Hf at 2.74 Å and 4 Pt at 2.88 Å [cuboctahedron]", "Pt2": "7 Zn (1 at 2.66, 4 at 2.69 and 2 at 2.75 Å), 1 Hf at 2.75 Å and 4 Pt (2 at 2.84 and 2 at 2.88 Å) [cuboctahedron]", "Zn1": "8 Pt (4 at 2.69 and 4 at 2.70 Å) and 4 Zn at 2.84 Å [cuboctahedron]", "Zn2": "8 Pt (2 at 2.66, 4 at 2.75 and 2 at 2.78 Å), 2 Zn at 2.76 Å and 2 Hf at 2.92 Å [cuboctahedron]", "Zn3": "8 Pt (2 at 2.65 and 6 at 2.69 Å) and 4 Zn (2 at 2.84 and 2 at 2.93 Å) [cuboctahedron]"}, "lowest_mixture_of_other_formulas": [{"formula": "PtZn", "space_group": "P4/mmm", "share_of_atoms": 0.667, "formation_energy_eV_per_atom": -0.632, "structure_is_from": "the Materials Project"}, {"formula": "HfPt2Zn", "space_group": "Pmmn", "share_of_atoms": 0.333, "formation_energy_eV_per_atom": -0.991, "structure_is_from": "OQMD"}], "energy_above_that_mixture_meV_per_atom": 7}, "structure": {"cell": {"a": 4.075, "b": 12.115, "c": 7.191}, "sites": [["Hf", "2a", 0, 0, 0], ["Pt", "4l", 0, 0.5, 0.2544], ["Pt", "8n", 0, 0.1683, 0.2564], ["Zn", "2d", 0, 0, 0.5], ["Zn", "4i", 0, 0.3269, 0], ["Zn", "4j", 0, 0.3366, 0.5]], "relaxed_in": "r²SCAN", "before_relaxation": {"source": "a calculated one from the Alexandria database", "space_group": "Cmmm", "cell": {"a": 4.104, "b": 12.229, "c": 7.286}, "sites": [["Hf", "2a", 0, 0, 0], ["Pt", "4l", 0, 0.5, 0.2521], ["Pt", "8n", 0, 0.1678, 0.255], ["Zn", "2d", 0, 0, 0.5], ["Zn", "4i", 0, 0.3271, 0], ["Zn", "4j", 0, 0.3359, 0.5]]}}, "notes_on_the_results": {"notes": ["The relaxed crystal is itself among the listed phases, one from Alexandria.", "No lower state came from starting with parallel spins."]}, "run_times": {"relaxation_and_ground_state": ["The learned potential PET-MAD, first guess at the structure, which DFT may not use (12 atoms): 11 s on 4 vCPUs (AMD EPYC).", "Our DFT code, r²SCAN single point, 5 runs (12 atoms): from 14 s (48 k-points, spin-polarised) to 29 s (480 k-points) on 4 vCPUs (AMD EPYC), summing to 96 s.", "Our DFT code, r²SCAN relaxation, 2 runs (12 atoms): 14 s (216 k-points, 5 steps) and 17 s (480 k-points, 4 steps) on 16 vCPUs (AMD EPYC).", "Our DFT code, r²SCAN single point with band energies (12 atoms, 240 k-points, bands at 204 k-points): 18 s on 16 vCPUs (AMD EPYC).", "Our DFT code, r²SCAN single point with density of states (12 atoms, 96 k-points, 768-point k-mesh for the density of states): 7 s on 16 vCPUs (AMD EPYC).", "Our DFT code, r²SCAN+SOC single point with density of states (12 atoms, 96 k-points, 768-point k-mesh for the density of states): 37 s on 16 vCPUs (AMD EPYC).", "Together these used 32 vCPU-minutes."]}}